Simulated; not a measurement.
{"formula": "BaPd2Sb", "space_group": "Pmmn", "property": "electric field gradients and quadrupole couplings", "method": {"name": "r²SCAN+rVV10", "program": "our DFT code", "known_error": "In our tests on 74 crystals, 83 quadrupole couplings of various elements lay typically 10% from the measured ones, and within 25% four times in five, though small ones can be far off."}, "notes": ["The gradients are for atoms at rest. Vzz is the tensor's principal value of largest size. A coupling is the size of eQVzz/h, for the isotope's tabulated quadrupole moment Q (Stone, IAEA, INDC(NDS)-0833, 2021).", "Spin–orbit coupling is left out, which can move the gradients at and beside Sb. In our tests it moved some heavy elements' by next to nothing, and Bi's in Bi₂Se₃ by over half.", "The gradient at Pd is what is left of large parts that cancel. In our repeats of gradients over 0.3 × 10²¹ V/m² that passed our other checks, our DFT code's and VASP's sizes differed by over a quarter at 3 of 36 sites of Pd and 12 of 55 of Pt."], "caution": "Some of these results are doubtful; see the notes after them.", "structure": {"origin_choice": 2, "cell": {"a": 4.726, "b": 7.204, "c": 5.933}, "sites": [["Ba", "2a", 0.25, 0.25, 0.1337], ["Pd", "4e", 0.25, 0.057, 0.6092], ["Sb", "2b", 0.25, 0.75, 0.3501]], "relaxed_in": "r²SCAN+rVV10", "starting_structure": "a guess, made by putting other elements into another crystal's structure, and relaxing or resizing it with learned potentials"}, "values": {"sites": {"Ba": {"Vzz_1e21_V_per_m2": -10.7, "asymmetry": 0.53, "isotope": "137Ba", "quadrupole_coupling_size_MHz": 61.0, "highest_NQR_line_MHz": 31.9}, "Pd": {"Vzz_1e21_V_per_m2": 12.7, "asymmetry": 0.15, "isotope": "105Pd", "quadrupole_coupling_size_MHz": 203, "highest_NQR_line_MHz": 60.8}, "Sb": {"Vzz_1e21_V_per_m2": -10.3, "asymmetry": 0.27, "Vzz_axis": "along c", "isotope": "121Sb", "quadrupole_coupling_size_MHz": 136, "highest_NQR_line_MHz": 40.2}}}, "ground_state": {"method": "r²SCAN+rVV10", "program": "our DFT code", "energy_above_hull_meV_per_atom": 11, "magnetic_order": "none"}, "notes_on_the_results": {"notes": ["By Löwdin's projections, Sb's p orbital along the axis of Vzz holds 1.31 electrons, and the two across it 1.17 each on average. These counts move charge from anions to cations, so they compare only between sites with like neighbours, and to about 0.03 electron. In our tests an imbalance of under 0.2 electron followed the gradient poorly.", "At Ba and Pd, a coarser mesh of k-points may change the gradient by up to a quarter, or by 0.04 × 10²¹ V/m² where it is small."]}, "run_times": {"this_property": ["Our DFT code, r²SCAN+rVV10 single point with electric field gradients, 2 runs (8 atoms): 15 s (980 k-points) and 23 s (1,920 k-points) on 16 vCPUs (AMD EPYC).", "Our DFT code, r²SCAN+rVV10 single point (8 atoms, 420 k-points): 36 s on 4 vCPUs (AMD EPYC).", "Together these used 13 vCPU-minutes."]}}